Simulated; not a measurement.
{"series": "recombinative desorption, as the cover of the other sites changes (reaction: Cl* + H* → HCl(g); crystal: Si; face: (001)-2×1; top layers: with its top layer of Ge; at the two atoms of one dimer (Ge–Cl and Ge–H))", "what_changes": "the cover of the other sites", "about": "These values are gathered from the members' own records, and the series may have further members that aren't given here. A pair of members is compared in the methods that have both. The methods disagree on it if two put it in opposite orders, each by more than any stated margin, and it's otherwise too close to tell if one is within that margin. Signs are counted likewise. A percentage is null where the mean size is within the margin. Agreement between methods doesn't show that they're right.", "quantities": [{"quantity": "the largest rise on the whole way from the reactants to the products, any desorption included, in eV", "methods_and_checks": [{"for": ["H"], "about": "Plane-wave PAW DFT on slabs in the DFT code, with no zero-point terms. A learned potential proposed the structures, r²SCAN+rVV10 converged them, and any other method is a single point on those. This sort of step missed our check against measurements. Against 6 measured barriers to the desorption of H₂ from Si, Ge and diamond, and of HCl and HBr from Ge, with zero-point terms added and the lowest of our mechanisms for each, r²SCAN+rVV10 was off by 0.33 eV on average (15% of their mean size), and too high in 4. On the same structures the error was 0.34 eV (15%) in HSE06-D3(BJ), 0.43 eV (19%) in rev-vdW-DF2, 0.49 eV (21%) in RPBE. Of 8 differences over 0.3 eV between those cases, r²SCAN+rVV10 had the right sign in 8, and was off by 0.63 eV (39%) on average. Most of the references rest on desorption peaks with an assumed prefactor, and are uncertain by about 15%. The largest misses, on diamond, are each for one mechanism. RPBE has no dispersion term, so can put a state that dispersion binds, as it does a large adsorbed molecule, far too high. The methods' agreement is therefore also counted without it. A value “on a cluster” is a hybrid's on the slab, corrected to the named method on a cluster that is cut from it, and so isn't independent of that hybrid's."}, {"for": ["none"], "about": "Plane-wave PAW DFT on slabs in the DFT code, with no zero-point terms. A learned potential proposed the structures, r²SCAN+rVV10 converged them, and any other method is a single point on those. This sort of step missed our check against measurements. Against 6 measured barriers to the desorption of H₂ from Si, Ge and diamond, and of HCl and HBr from Ge, with zero-point terms added and the lowest of our mechanisms for each, r²SCAN+rVV10 was off by 0.33 eV on average (15% of their mean size), and too high in 4. On the same structures the error was 0.34 eV (15%) in HSE06-D3(BJ), 0.43 eV (19%) in rev-vdW-DF2, 0.49 eV (21%) in RPBE. Of 8 differences over 0.3 eV between those cases, r²SCAN+rVV10 had the right sign in 8, and was off by 0.63 eV (39%) on average. Most of the references rest on desorption peaks with an assumed prefactor, and are uncertain by about 15%. The largest misses, on diamond, are each for one mechanism. RPBE has no dispersion term, so can put a state that dispersion binds, as it does a large adsorbed molecule, far too high. The methods' agreement is therefore also counted without it."}], "members": [{"member": "H", "note": "No saddle was found.", "r²SCAN+rVV10": 2.2, "CCSD(T) on a cluster": 2.2, "HSE06-D3(BJ)": 2.18, "rev-vdW-DF2": 1.87, "RPBE": 1.54, "ωB97M-V": 2.29}, {"member": "none", "r²SCAN+rVV10": 1.96, "HSE06-D3(BJ)": 1.93, "rev-vdW-DF2": 1.66, "RPBE": 1.45}], "agreement": {"margin": 0.03, "all methods but CCSD(T) on a cluster and RPBE": {"on_each_member's_sign": {"agree": 2, "disagree": 0}, "on_each_pair's_order": {"agree": 1, "disagree": 0}}, "all methods": {"on_each_member's_sign": {"agree": 2, "disagree": 0}, "on_each_pair's_order": {"agree": 1, "disagree": 0}}, "HSE06-D3(BJ) against r²SCAN+rVV10": {"on_each_member's_sign": {"agree": 2, "disagree": 0}, "on_each_pair's_order": {"agree": 1, "disagree": 0}, "mean_difference": -0.025, "mean_absolute_difference_as_percent_of_the_mean_size": 1.2, "mean_absolute_difference_in_changes_between_members_as_percent_of_their_mean_size": 4.2}, "rev-vdW-DF2 against r²SCAN+rVV10": {"on_each_member's_sign": {"agree": 2, "disagree": 0}, "on_each_pair's_order": {"agree": 1, "disagree": 0}, "mean_difference": -0.315, "mean_absolute_difference_as_percent_of_the_mean_size": 15.1, "mean_absolute_difference_in_changes_between_members_as_percent_of_their_mean_size": 12.5}, "RPBE against r²SCAN+rVV10": {"on_each_member's_sign": {"agree": 2, "disagree": 0}, "on_each_pair's_order": {"agree": 1, "disagree": 0}, "mean_difference": -0.585, "mean_absolute_difference_as_percent_of_the_mean_size": 28.1, "mean_absolute_difference_in_changes_between_members_as_percent_of_their_mean_size": 62.5}}}, {"quantity": "the reaction energy, in eV", "methods_and_checks": [{"for": ["H"], "about": "Plane-wave PAW DFT on slabs in the DFT code, with no zero-point terms. A learned potential proposed the structures, r²SCAN+rVV10 converged them, and any other method is a single point on those. This sort of step missed our check against measurements. Against 6 measured barriers to the desorption of H₂ from Si, Ge and diamond, and of HCl and HBr from Ge, with zero-point terms added and the lowest of our mechanisms for each, r²SCAN+rVV10 was off by 0.33 eV on average (15% of their mean size), and too high in 4. On the same structures the error was 0.34 eV (15%) in HSE06-D3(BJ), 0.43 eV (19%) in rev-vdW-DF2, 0.49 eV (21%) in RPBE. Of 8 differences over 0.3 eV between those cases, r²SCAN+rVV10 had the right sign in 8, and was off by 0.63 eV (39%) on average. Most of the references rest on desorption peaks with an assumed prefactor, and are uncertain by about 15%. The largest misses, on diamond, are each for one mechanism. RPBE has no dispersion term, so can put a state that dispersion binds, as it does a large adsorbed molecule, far too high. The methods' agreement is therefore also counted without it. A value “on a cluster” is a hybrid's on the slab, corrected to the named method on a cluster that is cut from it, and so isn't independent of that hybrid's."}, {"for": ["none"], "about": "Plane-wave PAW DFT on slabs in the DFT code, with no zero-point terms. A learned potential proposed the structures, r²SCAN+rVV10 converged them, and any other method is a single point on those. This sort of step missed our check against measurements. Against 6 measured barriers to the desorption of H₂ from Si, Ge and diamond, and of HCl and HBr from Ge, with zero-point terms added and the lowest of our mechanisms for each, r²SCAN+rVV10 was off by 0.33 eV on average (15% of their mean size), and too high in 4. On the same structures the error was 0.34 eV (15%) in HSE06-D3(BJ), 0.43 eV (19%) in rev-vdW-DF2, 0.49 eV (21%) in RPBE. Of 8 differences over 0.3 eV between those cases, r²SCAN+rVV10 had the right sign in 8, and was off by 0.63 eV (39%) on average. Most of the references rest on desorption peaks with an assumed prefactor, and are uncertain by about 15%. The largest misses, on diamond, are each for one mechanism. RPBE has no dispersion term, so can put a state that dispersion binds, as it does a large adsorbed molecule, far too high. The methods' agreement is therefore also counted without it."}], "members": [{"member": "H", "r²SCAN+rVV10": 2.2, "CCSD(T) on a cluster": 2.2, "HSE06-D3(BJ)": 2.18, "rev-vdW-DF2": 1.87, "RPBE": 1.54, "ωB97M-V": 2.29}, {"member": "none", "r²SCAN+rVV10": 1.96, "HSE06-D3(BJ)": 1.93, "rev-vdW-DF2": 1.66, "RPBE": 1.31}], "agreement": {"margin": 0.03, "all methods but CCSD(T) on a cluster and RPBE": {"on_each_member's_sign": {"agree": 2, "disagree": 0}, "on_each_pair's_order": {"agree": 1, "disagree": 0}}, "all methods": {"on_each_member's_sign": {"agree": 2, "disagree": 0}, "on_each_pair's_order": {"agree": 1, "disagree": 0}}, "HSE06-D3(BJ) against r²SCAN+rVV10": {"on_each_member's_sign": {"agree": 2, "disagree": 0}, "on_each_pair's_order": {"agree": 1, "disagree": 0}, "mean_difference": -0.025, "mean_absolute_difference_as_percent_of_the_mean_size": 1.2, "mean_absolute_difference_in_changes_between_members_as_percent_of_their_mean_size": 4.2}, "rev-vdW-DF2 against r²SCAN+rVV10": {"on_each_member's_sign": {"agree": 2, "disagree": 0}, "on_each_pair's_order": {"agree": 1, "disagree": 0}, "mean_difference": -0.315, "mean_absolute_difference_as_percent_of_the_mean_size": 15.1, "mean_absolute_difference_in_changes_between_members_as_percent_of_their_mean_size": 12.5}, "RPBE against r²SCAN+rVV10": {"on_each_member's_sign": {"agree": 2, "disagree": 0}, "on_each_pair's_order": {"agree": 1, "disagree": 0}, "mean_difference": -0.655, "mean_absolute_difference_as_percent_of_the_mean_size": 31.5, "mean_absolute_difference_in_changes_between_members_as_percent_of_their_mean_size": 4.2}}}]}